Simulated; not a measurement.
{"series": "Binding of H₃SiO₄⁻, to give M(II) with 1 × silicate, at a net charge of +1", "what_changes": "the element M", "about": "These values are gathered from the members' own records, and the series may have further members that aren't given here. A pair of members is compared in the methods that have both. The methods disagree on it if two put it in opposite orders, each by more than any stated margin, and it's otherwise too close to tell if one is within that margin. Signs are counted likewise. A percentage is null where the mean size is within the margin. Agreement between methods doesn't show that they're right.", "quantities": [{"quantity": "log₁₀ K of binding, with 12 outer waters", "methods_and_checks": ["Single points in def2-TZVPD and SMD water, with any CCSD(T) in a local approximation (DLPNO) and near its basis limit, on B3LYP-D4's structures and vibrations of the lowest forms that a learned potential proposed, at 25 °C. Any CCSD(T) has ωB97M-V's outer waters. All methods share their arrangements, which scatter by about 6 kJ/mol a solute, so small differences between members may be chance. Against 553 binding constants that were measured, or follow from measured constants, ωB97M-V's values with 12 outer waters were 2.5 powers of ten off on average (50% of their mean size), with a mean error of +1.8. The other methods' average misses were: PBE0-D3(BJ) 3.3, r²SCAN-D4 2.9, CCSD(T) 2.5 (on 131). Between like-charged cases that differ only in the ion or the ligand, the 2741 changes were off by 67% of their measured mean size, and 92% of the 1754 of a power of ten or more had the right sign. Within one oxidation state, the 2708 changes were off by 67% of their measured mean size, and 92% of the 1736 of a power of ten or more had the right sign. The check of ωB97M-V, whose marks were 2 powers of ten, 50% and 85%, was missed."], "members": [{"member": "Mg", "note": "[Mg(H₂O)₆]²⁺ + H₃SiO₄⁻ ⇌ [Mg(H₃SiO₄)(H₂O)₅]⁺ + H₂O.", "ωB97M-V": 2.5, "PBE0-D3(BJ)": 1.8, "r²SCAN-D4": 1.1}, {"member": "Ca", "note": "[Ca(H₂O)₈]²⁺ + H₃SiO₄⁻ ⇌ [Ca(H₃SiO₄)(H₂O)₆]⁺ + 2 H₂O.", "ωB97M-V": 2.3, "PBE0-D3(BJ)": 3.3, "r²SCAN-D4": 1.7}, {"member": "Mn", "note": "[Mn(H₂O)₆]²⁺ + H₃SiO₄⁻ ⇌ [Mn(H₃SiO₄)(H₂O)₅]⁺ + H₂O.", "ωB97M-V": 2.1, "PBE0-D3(BJ)": 1.7, "r²SCAN-D4": 1.6}, {"member": "Fe", "note": "[Fe(H₂O)₆]²⁺ + H₃SiO₄⁻ ⇌ [Fe(H₃SiO₄)(H₂O)₅]⁺ + H₂O.", "ωB97M-V": 3.8, "PBE0-D3(BJ)": 3.0, "r²SCAN-D4": 3.4}, {"member": "Co", "note": "[Co(H₂O)₆]²⁺ + H₃SiO₄⁻ ⇌ [Co(H₃SiO₄)(H₂O)₅]⁺ + H₂O.", "ωB97M-V": 3.5, "PBE0-D3(BJ)": 3.5, "r²SCAN-D4": 3.2}, {"member": "Ni", "note": "[Ni(H₂O)₆]²⁺ + H₃SiO₄⁻ ⇌ [Ni(H₃SiO₄)(H₂O)₅]⁺ + H₂O.", "ωB97M-V": 4.1, "PBE0-D3(BJ)": 4.0, "r²SCAN-D4": 3.6}, {"member": "Cu", "note": "[Cu(H₂O)₆]²⁺ + H₃SiO₄⁻ ⇌ [Cu(H₃SiO₄)(H₂O)₅]⁺ + H₂O.", "ωB97M-V": 6.3, "PBE0-D3(BJ)": 5.8, "r²SCAN-D4": 5.7}, {"member": "Zn", "note": "[Zn(H₂O)₆]²⁺ + H₃SiO₄⁻ ⇌ [Zn(H₃SiO₄)(H₂O)₅]⁺ + H₂O.", "ωB97M-V": 3.3, "PBE0-D3(BJ)": 3.2, "r²SCAN-D4": 3.1, "CCSD(T)": 3.5}, {"member": "Ge", "note": "[Ge(H₂O)₄]²⁺ + H₃SiO₄⁻ ⇌ [Ge(H₃SiO₄)(H₂O)₂]⁺ + 2 H₂O. Its record lists a doubt.", "ωB97M-V": 9.9, "PBE0-D3(BJ)": 8.8, "r²SCAN-D4": 8.0}, {"member": "Sr", "note": "[Sr(H₂O)₉]²⁺ + H₃SiO₄⁻ ⇌ [Sr(H₃SiO₄)(H₂O)₆]⁺ + 3 H₂O.", "ωB97M-V": -2.0, "PBE0-D3(BJ)": -0.3, "r²SCAN-D4": -2.5}, {"member": "Cd", "note": "[Cd(H₂O)₇]²⁺ + H₃SiO₄⁻ ⇌ [Cd(H₃SiO₄)(H₂O)₅]⁺ + 2 H₂O.", "ωB97M-V": 3.0, "PBE0-D3(BJ)": 5.0, "r²SCAN-D4": 3.0, "CCSD(T)": 4.5}, {"member": "Sn", "note": "[Sn(H₂O)₅]²⁺ + H₃SiO₄⁻ ⇌ [Sn(H₃SiO₄)(H₂O)₃]⁺ + 2 H₂O.", "ωB97M-V": 8.5, "PBE0-D3(BJ)": 8.6, "r²SCAN-D4": 7.3}, {"member": "Ba", "note": "[Ba(H₂O)₉]²⁺ + H₃SiO₄⁻ ⇌ [Ba(H₃SiO₄)(H₂O)₈]⁺ + H₂O.", "ωB97M-V": -5.3, "PBE0-D3(BJ)": -5.2, "r²SCAN-D4": -5.8}, {"member": "Pb", "note": "[Pb(H₂O)₆]²⁺ + H₃SiO₄⁻ ⇌ [Pb(H₃SiO₄)(H₂O)₃]⁺ + 3 H₂O.", "ωB97M-V": 4.3, "PBE0-D3(BJ)": 4.8, "r²SCAN-D4": 3.9}], "agreement": {"margin": 0.5, "all methods": {"on_each_member's_sign": {"agree": 13, "disagree": 0, "too_close_to_tell": 1}, "on_each_pair's_order": {"agree": 70, "disagree": 2, "too_close_to_tell": 19}}, "PBE0-D3(BJ) against ωB97M-V": {"on_each_member's_sign": {"agree": 13, "disagree": 0, "too_close_to_tell": 1}, "on_each_pair's_order": {"agree": 71, "disagree": 2, "too_close_to_tell": 18}, "mean_difference": 0.121, "mean_absolute_difference_as_percent_of_the_mean_size": 14.9, "mean_absolute_difference_in_changes_between_members_as_percent_of_their_mean_size": 24.8}, "r²SCAN-D4 against ωB97M-V": {"on_each_member's_sign": {"agree": 14, "disagree": 0}, "on_each_pair's_order": {"agree": 76, "disagree": 0, "too_close_to_tell": 15}, "mean_difference": -0.643, "mean_absolute_difference_as_percent_of_the_mean_size": 14.8, "mean_absolute_difference_in_changes_between_members_as_percent_of_their_mean_size": 12.9}, "CCSD(T) against ωB97M-V": {"on_each_member's_sign": {"agree": 2, "disagree": 0}, "on_each_pair's_order": {"agree": 0, "disagree": 0, "too_close_to_tell": 1}, "mean_difference": 0.85, "mean_absolute_difference_as_percent_of_the_mean_size": 27.0, "mean_absolute_difference_in_changes_between_members_as_percent_of_their_mean_size": null}}}, {"quantity": "log₁₀ K of binding, with no outer waters", "methods_and_checks": ["Single points in def2-TZVPD and SMD water, with any CCSD(T) in a local approximation (DLPNO) and near its basis limit, on B3LYP-D4's structures and vibrations of the lowest forms that a learned potential proposed, at 25 °C. Each species' form was chosen by ωB97M-V, allowing for outer waters, and so needn't be its lowest without them, or in another method. Against 553 binding constants that were measured, or follow from measured constants, ωB97M-V's values with no outer waters were 9.3 powers of ten off on average (185% of their mean size), with a mean error of +9.3. The other methods' average misses were: PBE0-D3(BJ) 10.0, r²SCAN-D4 10.1, LC-ωPBE-D3(BJ) 10.4, CCSD(T) 9.1 (on 188). Between like-charged cases that differ only in the ion or the ligand, the 2741 changes were off by 121% of their measured mean size, and 93% of the 1754 of a power of ten or more had the right sign. Within one oxidation state, the 2708 changes were off by 120% of their measured mean size, and 93% of the 1736 of a power of ten or more had the right sign. The check of ωB97M-V, whose marks were 2 powers of ten, 50% and 85%, was missed."], "members": [{"member": "Mg", "note": "[Mg(H₂O)₆]²⁺ + H₃SiO₄⁻ ⇌ [Mg(H₃SiO₄)(H₂O)₅]⁺ + H₂O.", "ωB97M-V": 7.8, "PBE0-D3(BJ)": 8.3, "r²SCAN-D4": 8.3, "LC-ωPBE-D3(BJ)": 8.0}, {"member": "Ca", "note": "[Ca(H₂O)₉]²⁺ + H₃SiO₄⁻ ⇌ [Ca(H₃SiO₄)(H₂O)₆]⁺ + 3 H₂O.", "ωB97M-V": 8.9, "PBE0-D3(BJ)": 10.9, "r²SCAN-D4": 9.4, "LC-ωPBE-D3(BJ)": 11.0}, {"member": "Mn", "note": "[Mn(H₂O)₆]²⁺ + H₃SiO₄⁻ ⇌ [Mn(H₃SiO₄)(H₂O)₅]⁺ + H₂O.", "ωB97M-V": 9.2, "PBE0-D3(BJ)": 9.8, "r²SCAN-D4": 10.2, "LC-ωPBE-D3(BJ)": 9.5}, {"member": "Fe", "note": "[Fe(H₂O)₆]²⁺ + H₃SiO₄⁻ ⇌ [Fe(H₃SiO₄)(H₂O)₅]⁺ + H₂O.", "ωB97M-V": 10.6, "PBE0-D3(BJ)": 11.2, "r²SCAN-D4": 11.9, "LC-ωPBE-D3(BJ)": 10.8}, {"member": "Co", "note": "[Co(H₂O)₆]²⁺ + H₃SiO₄⁻ ⇌ [Co(H₃SiO₄)(H₂O)₅]⁺ + H₂O.", "ωB97M-V": 9.4, "PBE0-D3(BJ)": 9.9, "r²SCAN-D4": 10.5, "LC-ωPBE-D3(BJ)": 9.6}, {"member": "Ni", "note": "[Ni(H₂O)₆]²⁺ + H₃SiO₄⁻ ⇌ [Ni(H₃SiO₄)(H₂O)₅]⁺ + H₂O.", "ωB97M-V": 10.2, "PBE0-D3(BJ)": 10.8, "r²SCAN-D4": 11.1, "LC-ωPBE-D3(BJ)": 10.5}, {"member": "Cu", "note": "[Cu(H₂O)₆]²⁺ + H₃SiO₄⁻ ⇌ [Cu(H₃SiO₄)(H₂O)₅]⁺ + H₂O.", "ωB97M-V": 12.2, "PBE0-D3(BJ)": 13.0, "r²SCAN-D4": 13.7, "LC-ωPBE-D3(BJ)": 12.8}, {"member": "Zn", "note": "[Zn(H₂O)₆]²⁺ + H₃SiO₄⁻ ⇌ [Zn(H₃SiO₄)(H₂O)₅]⁺ + H₂O.", "ωB97M-V": 9.4, "PBE0-D3(BJ)": 9.9, "r²SCAN-D4": 10.1, "LC-ωPBE-D3(BJ)": 9.6, "CCSD(T)": 9.6}, {"member": "Ge", "note": "[Ge(H₂O)₄]²⁺ + H₃SiO₄⁻ ⇌ [Ge(H₃SiO₄)(H₂O)₃]⁺ + H₂O. Its record lists a doubt.", "ωB97M-V": 23.3, "PBE0-D3(BJ)": 24.3, "r²SCAN-D4": 24.3, "LC-ωPBE-D3(BJ)": 24.6, "CCSD(T)": 24.4}, {"member": "Sr", "note": "[Sr(H₂O)₉]²⁺ + H₃SiO₄⁻ ⇌ [Sr(H₃SiO₄)(H₂O)₆]⁺ + 3 H₂O.", "ωB97M-V": 4.9, "PBE0-D3(BJ)": 6.3, "r²SCAN-D4": 5.1, "LC-ωPBE-D3(BJ)": 6.8}, {"member": "Cd", "note": "[Cd(H₂O)₇]²⁺ + H₃SiO₄⁻ ⇌ [Cd(H₃SiO₄)(H₂O)₅]⁺ + 2 H₂O.", "ωB97M-V": 9.0, "PBE0-D3(BJ)": 10.6, "r²SCAN-D4": 9.4, "LC-ωPBE-D3(BJ)": 10.4, "CCSD(T)": 10.5}, {"member": "Sn", "note": "[Sn(H₂O)₅]²⁺ + H₃SiO₄⁻ ⇌ [Sn(H₃SiO₄)(H₂O)₄]⁺ + H₂O.", "ωB97M-V": 15.6, "PBE0-D3(BJ)": 16.2, "r²SCAN-D4": 16.0, "LC-ωPBE-D3(BJ)": 16.6, "CCSD(T)": 16.9}, {"member": "Ba", "note": "[Ba(H₂O)₉]²⁺ + H₃SiO₄⁻ ⇌ [Ba(H₃SiO₄)(H₂O)₈]⁺ + H₂O.", "ωB97M-V": 3.3, "PBE0-D3(BJ)": 4.7, "r²SCAN-D4": 4.8, "LC-ωPBE-D3(BJ)": 3.7}, {"member": "Pb", "note": "[Pb(H₂O)₆]²⁺ + H₃SiO₄⁻ ⇌ [Pb(H₃SiO₄)(H₂O)₃]⁺ + 3 H₂O.", "ωB97M-V": 12.2, "PBE0-D3(BJ)": 13.4, "r²SCAN-D4": 12.4, "LC-ωPBE-D3(BJ)": 13.8, "CCSD(T)": 13.7}], "agreement": {"margin": 0.5, "all methods": {"on_each_member's_sign": {"agree": 14, "disagree": 0}, "on_each_pair's_order": {"agree": 73, "disagree": 7, "too_close_to_tell": 11}}, "PBE0-D3(BJ) against ωB97M-V": {"on_each_member's_sign": {"agree": 14, "disagree": 0}, "on_each_pair's_order": {"agree": 76, "disagree": 0, "too_close_to_tell": 15}, "mean_difference": 0.95, "mean_absolute_difference_as_percent_of_the_mean_size": 9.1, "mean_absolute_difference_in_changes_between_members_as_percent_of_their_mean_size": 11.0}, "r²SCAN-D4 against ωB97M-V": {"on_each_member's_sign": {"agree": 14, "disagree": 0}, "on_each_pair's_order": {"agree": 77, "disagree": 0, "too_close_to_tell": 14}, "mean_difference": 0.8, "mean_absolute_difference_as_percent_of_the_mean_size": 7.7, "mean_absolute_difference_in_changes_between_members_as_percent_of_their_mean_size": 10.7}, "LC-ωPBE-D3(BJ) against ωB97M-V": {"on_each_member's_sign": {"agree": 14, "disagree": 0}, "on_each_pair's_order": {"agree": 75, "disagree": 0, "too_close_to_tell": 16}, "mean_difference": 0.836, "mean_absolute_difference_as_percent_of_the_mean_size": 8.0, "mean_absolute_difference_in_changes_between_members_as_percent_of_their_mean_size": 15.9}, "CCSD(T) against ωB97M-V": {"on_each_member's_sign": {"agree": 5, "disagree": 0}, "on_each_pair's_order": {"agree": 9, "disagree": 0, "too_close_to_tell": 1}, "mean_difference": 1.12, "mean_absolute_difference_as_percent_of_the_mean_size": 8.1, "mean_absolute_difference_in_changes_between_members_as_percent_of_their_mean_size": 8.6}}}, {"quantity": "the product's shortest bond from the centre to that ligand, in Å", "methods_and_checks": ["B3LYP-D4 in C-PCM water, with no outer waters. Each species' form was chosen by ωB97M-V, allowing for outer waters, and so needn't be its lowest without them, or in another method."], "members": [{"member": "Mg", "note": "In [Mg(H₃SiO₄)(H₂O)₅]⁺.", "B3LYP-D4": 1.989}, {"member": "Ca", "note": "In [Ca(H₃SiO₄)(H₂O)₆]⁺.", "B3LYP-D4": 2.345}, {"member": "Mn", "note": "In [Mn(H₃SiO₄)(H₂O)₅]⁺.", "B3LYP-D4": 2.051}, {"member": "Fe", "note": "In [Fe(H₃SiO₄)(H₂O)₅]⁺.", "B3LYP-D4": 1.969}, {"member": "Co", "note": "In [Co(H₃SiO₄)(H₂O)₅]⁺.", "B3LYP-D4": 2.004}, {"member": "Ni", "note": "In [Ni(H₃SiO₄)(H₂O)₅]⁺.", "B3LYP-D4": 2.005}, {"member": "Cu", "note": "In [Cu(H₃SiO₄)(H₂O)₅]⁺.", "B3LYP-D4": 1.913}, {"member": "Zn", "note": "In [Zn(H₃SiO₄)(H₂O)₅]⁺.", "B3LYP-D4": 1.988}, {"member": "Ge", "note": "In [Ge(H₃SiO₄)(H₂O)₃]⁺.", "B3LYP-D4": 1.841}, {"member": "Sr", "note": "In [Sr(H₃SiO₄)(H₂O)₆]⁺.", "B3LYP-D4": 2.581}, {"member": "Cd", "note": "In [Cd(H₃SiO₄)(H₂O)₅]⁺.", "B3LYP-D4": 2.198}, {"member": "Sn", "note": "In [Sn(H₃SiO₄)(H₂O)₄]⁺.", "B3LYP-D4": 2.11}, {"member": "Ba", "note": "In [Ba(H₃SiO₄)(H₂O)₈]⁺.", "B3LYP-D4": 2.94}, {"member": "Pb", "note": "In [Pb(H₃SiO₄)(H₂O)₃]⁺.", "B3LYP-D4": 2.258}]}]}